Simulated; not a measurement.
{"formula": "LiIrSb", "space_group": "P4/nmm", "property": "electric field gradients and quadrupole couplings", "method": {"name": "r²SCAN", "program": "dft", "known_error": "These runs use's own PAW data, which differ from the ground state's."}, "notes": ["The gradients are for atoms at rest. Vzz is the tensor's principal value of largest size. A coupling is the size of eQVzz/h, for the isotope's tabulated quadrupole moment Q (Stone, IAEA, INDC(NDS)-0833, 2021).", "Spin–orbit coupling is left out, which can move the gradients at and beside Ir and Sb. In our tests it moved some heavy elements' by next to nothing, and Bi's in Bi₂Se₃ by over half."], "caution": "Some of these results are doubtful; see the notes after them.", "structure": {"origin_choice": 2, "cell": {"a": 4.163, "c": 6.353}, "sites": [["Li", "2c", 0.25, 0.25, 0.2836], ["Ir", "2a", 0.75, 0.25, 0], ["Sb", "2c", 0.25, 0.25, 0.7421]], "relaxed_in": "r²SCAN", "starting_structure": "a calculated one from the Alexandria database"}, "values": {"sites": {"Li": {"Vzz_1e21_V_per_m2": -0.04, "asymmetry": 0.0, "isotope": "7Li", "quadrupole_coupling_size_MHz": 0.043, "highest_NQR_line_MHz": 0.022}, "Ir": {"Vzz_1e21_V_per_m2": 5.42, "asymmetry": 0.0, "Vzz_axis": "along c", "isotope": "191Ir", "quadrupole_coupling_size_MHz": 107, "highest_NQR_line_MHz": 53.5}, "Sb": {"Vzz_1e21_V_per_m2": -13.7, "asymmetry": 0.0, "isotope": "121Sb", "quadrupole_coupling_size_MHz": 179, "highest_NQR_line_MHz": 53.8}}}, "ground_state": {"method": "r²SCAN", "program": "dft", "energy_above_hull_meV_per_atom": 0, "magnetic_order": "none"}, "notes_on_the_results": {"notes": ["By Löwdin's projections in the DFT code, Ir's d orbitals hold 8.25 electrons, and dxy + dx²−y² − (dxz + dyz)/2 − dz² is −0.14, with z along the axis of Vzz. These counts move charge from anions to cations, so they compare only between sites with like neighbours, and to about 0.03 electron. A positive imbalance makes Vzz more positive, but uneven p orbitals, which aren't counted, often outweigh it.", "The gradient at Ir is less sure than the known error says.", "At Li and Sb, a coarser mesh of k-points may change the gradient by up to a quarter, or by 0.04 × 10²¹ V/m² where it is small."]}, "run_times": {"this_property": ["r²SCAN single point with electric field gradients (6 atoms, 3,528 k-points): 58 s on 4 vCPUs (Intel Xeon).", "r²SCAN single point with electric field gradients on a coarser k-mesh as a check (6 atoms, 1,690 k-points): 13 s on 4 vCPUs (Intel Xeon).", "r²SCAN single point (6 atoms, 810 k-points): 18 s on 4 vCPUs (Intel Xeon).", "Together these used 5.9 vCPU-minutes."]}}